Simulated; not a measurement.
{"formula": "Mg2NiCu", "space_group": "P4/mmm", "property": "electric field gradients and quadrupole couplings", "method": {"name": "r²SCAN", "program": "dft", "known_error": "In our tests on 74 crystals, none a known magnet or with a U, 83 quadrupole couplings lay typically 10% from the measured ones, but small ones can be far off, and in four salts with nearly degenerate d orbitals Fe's Mössbauer splittings were mostly 1.6 to 3 times too large."}, "notes": ["The gradients are for atoms at rest. Vzz is the tensor's principal value of largest size. A coupling is the size of eQVzz/h, for the isotope's tabulated quadrupole moment Q (Stone, IAEA, INDC(NDS)-0833, 2021).", "The gradients are those of the magnetic state, whose order, uneven filling of the orbitals or slight distortion can give a site a gradient or an asymmetry that the structure's symmetry forbids. Where it makes a site's atoms differ, the largest is given. An NQR line leaves out the hyperfine field of that order, which would split it."], "caution": "Some of these results are doubtful; see the notes after them.", "structure": {"cell": {"a": 3.043, "c": 6.247}, "sites": [["Mg", "2g", 0, 0, 0.2409], ["Ni", "1c", 0.5, 0.5, 0], ["Cu", "1d", 0.5, 0.5, 0.5]], "relaxed_in": "r²SCAN", "starting_structure": "a calculated one from the Alexandria database"}, "values": {"sites": {"Mg": {"Vzz_1e21_V_per_m2": -0.04}, "Ni": {"Vzz_1e21_V_per_m2": null}, "Cu": {"Vzz_1e21_V_per_m2": -0.47, "asymmetry": 0.0, "Vzz_axis": "along c", "isotope": "63Cu", "quadrupole_coupling_size_MHz": 2.48, "highest_NQR_line_MHz": 1.24}}}, "ground_state": {"method": "r²SCAN", "program": "dft", "energy_above_hull_meV_per_atom": 61, "magnetic_order": "antiferromagnetic", "kind_of_order_is_decided_in_this_method": false}, "notes_on_the_results": {"notes": ["In 10²¹ V/m², Vzz comes out as −0.45 (asymmetry 0.00) at Ni. That isn't given as a value, since it changes much with the k-points.", "At Cu, a coarser mesh of k-points changes the gradient by 15%.", "By Löwdin's projections, Cu's d orbitals hold 9.86 electrons, and dxy + dx²−y² − (dxz + dyz)/2 − dz² is 0.00, with z along the axis of Vzz. These counts move charge from anions to cations, so they compare only between sites with like neighbours, and to about 0.03 electron. A positive imbalance makes Vzz more positive, but uneven p orbitals, which aren't counted, often outweigh it.", "At Mg, a coarser mesh of k-points may change the gradient by up to a quarter, or by 0.04 × 10²¹ V/m² where it is small.", "At Mg the asymmetry comes out as 0.00, and 25Mg's coupling and highest NQR line as 0.182 and 0.054 MHz. Only Vzz is given as a value, and it shows only that the gradient is near zero, since in a metal so small a one may be mostly the k-mesh's noise.", "The remaining notes are on the crystal's structure and ground state.", "The crystal's relaxation began in space group Pmmm with 4 atoms in the primitive cell, and ended within 0.03 Å of the higher symmetry of space group P4/mmm.", "The magnetic order is undecided, since the lowest states are too close to rank with confidence. DFT often gives a metal weak moments that the real one lacks, so this one's may not be real."]}, "run_times": {"this_property": ["r²SCAN single point with electric field gradients, 2 runs (8 atoms, spin-polarised): 20 s (1,734 k-points) and 32 s (3,528 k-points) on 16 vCPUs.", "r²SCAN single point (8 atoms, 1,936 k-points, spin-polarised): 22 s on 16 vCPUs (AMD EPYC).", "Together these used 20 vCPU-minutes."]}}